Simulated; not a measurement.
{"formula": "Mg2Rh5PtB2", "space_group": "P4/mbm", "property": "relaxed structure and formation energy", "method": {"name": "r²SCAN", "program": "dft", "known_error": "On alloys and other crystals with few anions or none in our tests, it missed measured formation enthalpies by 0.05 eV per atom and volumes by 1.5% on average. Its competing phases and elements may have used any of our builds. Put on one zero, their energies agreed within 0.13 meV per atom in nine of ten, but about one magnetic run in fifty ended in another state."}, "notes": ["A learned potential took the relaxation's first steps, and DFT finished it. No distortion of lower symmetry was looked for, except any that an order of spins or orbitals brings, so the crystal may be unstable against one.", "The values with spin–orbit coupling rest on a further run, with no atom moved. All the others leave it out.", "The hull is built from a list of measured and predicted phases of these elements, in the same method. Most of those were relaxed by a learned potential and then loosely by DFT, which in a few left the potential's cell as it was.", "In our tests the cohesive energies of 22 transition metals missed by 0.4 eV per atom on average, and a compound carries its elements' errors in proportion.", "The states at the Fermi level are averaged over about 0.1 eV.", "A label such as Rh1 counts that element's sites, in the structure's order.", "The formation energy is relative to hcp Mg, fcc Rh, fcc Pt and α-rhombohedral B.", "Our list of phases has no other structure of this formula, so none was compared."], "structure": {"cell": {"a": 9.574, "c": 2.881}, "sites": [["Mg", "4g", 0.1777, 0.6777, 0], ["Rh", "2c", 0, 0.5, 0.5], ["Rh", "8j", 0.0714, 0.225, 0.5], ["Pt", "2a", 0, 0, 0], ["B", "4g", 0.3771, 0.8771, 0]], "relaxed_in": "r²SCAN", "before_relaxation": {"source": "a calculated one from the Alexandria database", "space_group": "P4/mbm", "cell": {"a": 9.675, "c": 2.896}, "sites": [["Mg", "4g", 0.1778, 0.6778, 0], ["Rh", "2c", 0, 0.5, 0.5], ["Rh", "8j", 0.0712, 0.2247, 0.5], ["Pt", "2a", 0, 0, 0], ["B", "4g", 0.3772, 0.8772, 0]]}}, "values": {"formation_energy_eV_per_atom": -0.485, "energy_above_hull_meV_per_atom": 23, "cohesive_energy_eV_per_atom": 5.35, "band_gap_eV": 0.0, "states_at_fermi_level_per_eV_per_atom": 0.74, "unenhanced_sommerfeld_coefficient_mJ_per_K2_per_mol_of_atoms": 1.75, "density_g_per_cm3": 9.81, "volume_Å3_per_atom": 13.2, "magnetic_order": "none", "formation_energy_with_spin_orbit_eV_per_atom": -0.486, "band_gap_with_spin_orbit_eV": 0.0, "states_at_fermi_level_with_spin_orbit_per_eV_per_atom": 0.69, "dimensions_of_bonding": 3, "is_polar": false, "nearest_neighbours_Å": {"Rh–B": 2.11, "Rh–Pt": 2.68, "Mg–B": 2.7}, "neighbours": {"Mg": "3 B (1 at 2.70 and 2 at 2.93 Å), 10 Rh (2 at 2.80, 4 at 2.84 and 4 at 2.94 Å) and 2 Mg at 2.88 Å", "Rh1": "4 B at 2.20 Å, 6 Rh (4 at 2.72 and 2 at 2.88 Å) and 4 Mg at 2.80 Å", "Rh2": "2 B at 2.11 Å (86° apart), 2 Pt at 2.68 Å, 4 Rh (1 at 2.72, 1 at 2.76 and 2 at 2.88 Å) and 4 Mg (2 at 2.84 and 2 at 2.94 Å)", "Pt": "8 Rh at 2.68 Å and 2 Pt at 2.88 Å", "B": "6 Rh (4 at 2.11 and 2 at 2.20 Å) and 3 Mg (1 at 2.70 and 2 at 2.93 Å)"}, "shortest_distances_of_other_pairs_Å": {"Mg–Pt": 3.52}, "lowest_mixture_of_other_formulas": [{"formula": "Mg2Rh5B3", "space_group": "P4/mbm", "share_of_atoms": 0.5, "formation_energy_eV_per_atom": -0.557, "structure_is_by_analogy": true}, {"formula": "MgPt", "space_group": "P4/mmm", "share_of_atoms": 0.2, "formation_energy_eV_per_atom": -0.912, "structure_is_by_analogy": true}, {"formula": "Rh2B", "space_group": "P2_1/m", "share_of_atoms": 0.15, "formation_energy_eV_per_atom": -0.316, "structure_is_from": "our own calculations"}, {"formula": "Rh", "share_of_atoms": 0.15}], "energy_above_that_mixture_meV_per_atom": 23}, "notes_on_the_results": {"notes": ["No lower state came from starting with parallel or opposed spins."]}, "run_times": {"relaxation_and_ground_state": ["The learned potential PET-MAD, first guess at the structure, which DFT may not use (20 atoms): 10 s on 4 vCPUs (AMD EPYC).", "r²SCAN single point, 7 runs (20 atoms): from 14 s (144 k-points, light settings) to 34 s (126 k-points, spin-polarised, light settings) on 4 vCPUs, summing to 2.5 min.", "r²SCAN single point, 5 runs: from 10 s (20 atoms, 126 k-points, spin-polarised, light settings) to 23 s (40 atoms, 64 k-points, spin-polarised, light settings) on 16 vCPUs, summing to 77 s.", "r²SCAN relaxation, 2 runs (20 atoms): 11 s (144 k-points, 5 steps) and 11 s (324 k-points, 4 steps) on 16 vCPUs (AMD EPYC).", "r²SCAN single point with band energies (20 atoms, 162 k-points, bands at 114 k-points): 18 s on 16 vCPUs (AMD EPYC).", "r²SCAN single point with density of states (20 atoms, 90 k-points, 720-point k-mesh for the density of states): 13 s on 16 vCPUs (AMD EPYC).", "r²SCAN+SOC single point with density of states (20 atoms, 90 k-points, 720-point k-mesh for the density of states): 46 s on 16 vCPUs (AMD EPYC).", "Together these used 58 vCPU-minutes."]}}